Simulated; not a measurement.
{"formula": "Ba2Cu2Cd2S5", "space_group": "C2/m", "property": "point defect", "of": {"defect": "Cd vacancy"}, "method": {"name": "r²SCAN supercell at one k-point, searched from several starting structures in PBEsol, corrected for its size, and set against HSE06's band edges", "program": "VASP 6.6.1, with our DFT code for the band edges and the permittivity, and pydefect 0.10.1 for the correction", "known_error": "This sort of defect wasn't checked systematically, but donors' levels deeper than 0.1 eV were 0.4 eV from measured ones on average, and anion vacancies' 0.6 eV, and localised holes were up to 0.8 eV too deep; formation energies were 0.5 eV off for Schottky and Frenkel pairs, nearly all in halides, and a like calculation of neutral oxygen vacancies was 0.8 eV off."}, "notes": ["Charges from +2 to −2 were calculated, in a supercell of 55 atoms whose images lie 10.1 Å apart. There, at one mean-value k-point, away from Γ, VASP relaxed 29 defect structures with PBEsol, and then, with r²SCAN, the best at each charge that the defect held. A relaxation stops, often at its first step in the second functional, once it is predicted to gain under 4 meV more in the first or 8 meV in the second, and that gain is counted. One that runs out of steps may have up to 50 meV left. The size correction (after Kumagai and Oba) uses a static permittivity of 11.6 to 19.9 by axis.", "At a charge of 0 or above, the vacancy's holes can bond the anions around it in many ways. So further starting structures brought those anions together, or moved one towards the empty site. The most promising new structures, if any, were also relaxed in r²SCAN, and count where it finds them clearly lower. A still lower one isn't ruled out.", "The remaining notes are on the crystal's structure and ground state.", "r²SCAN puts Cu's and Ag's filled d levels too high, so such a compound's gap is typically 0.6 to 1.1 eV too narrow, and can close."], "caution": "Some of these results are doubtful; see the notes after them.", "structure": {"cell": {"a": 14.717, "b": 4.102, "c": 9.204, "beta": 113.58}, "sites": [["Ba", "4i", 0.3298, 0, 0.8038], ["Cu", "4i", 0.3759, 0, 0.4533], ["Cd", "4i", 0.0503, 0, 0.7572], ["S", "2a", 0, 0, 0], ["S", "4i", 0.1285, 0, 0.4409], ["S", "4i", 0.3369, 0, 0.1852]], "relaxed_in": "r²SCAN", "starting_structure": "a calculated one from the Open Quantum Materials Database"}, "values": {"host_band_gap_eV": 2.19, "stable_charges": [0, -1, -2], "transition_levels": [{"charges": "0/-1", "above_valence_band_eV": null, "below_conduction_band_eV": null}, {"charges": "-1/-2", "above_valence_band_eV": 0.58, "below_conduction_band_eV": 1.61, "kind": "hole localised at the defect"}], "formation_energy_with_fermi_level_at_valence_band_top_eV": {"0": 2.18, "-1": 2.23, "-2": 2.82}, "formation_energy_with_fermi_level_in_mid_gap_eV": 0.63, "growth_for_these_energies": {"favours_the_defect": "most", "chemical_potentials_from_elements_at_0_K_eV": {"Cd": -0.9}, "in_equilibrium_with": ["the phases into which the crystal would decompose, in its place", "elemental Cu", "solid CdS from the Materials Project", "solid Ba₂CdS₃ from the Materials Project", "solid BaCu₃S₃ from Alexandria"]}, "unpaired_electrons": {"0": 0, "-1": 1, "-2": 0}}, "ground_state": {"method": "r²SCAN", "program": "our DFT code", "energy_above_hull_meV_per_atom": 9, "magnetic_order": "none"}, "notes_on_the_results": {"notes": ["Aligned by the mean electrostatic potential, HSE06's valence-band top lies 0.61 eV below r²SCAN's, and its conduction-band bottom 0.09 eV above r²SCAN's, whose gap is 1.49 eV with the supercell's settings. Unless it is said below, a deep level stays put while those edges move, so its depth changes by that edge's shift.", "The level (0/−1) isn't settled, since if the localised hole comes out too deep, it comes out too near the valence band. The crossing (0/−2) doesn't depend on that, and lies 0.32 eV above the valence-band top. At the level (−1/−2) the hole is localised on and around one Cu (one with 3 S neighbours). Its energy is taken from the orbital that it empties, in the distorted cell with that orbital filled, since r²SCAN would spread it out, and moves with the valence-band top from r²SCAN to HSE06. In our tests holes that spread this far over their neighbours came out 0.2 to 0.3 eV too deep in a cell of the usual size.", "At a charge of −2, its 4 nearest S (at first 2.53 to 2.62 Å away) move by up to 0.2 Å outwards. At a charge of 0, one S atom nearby moves 1.0 Å towards the site, and then has 1 S at 2.17 Å, while one other S atom moves 0.8 Å towards the site. At a charge of −1 the defect has the localised hole. 28% of its orbital is on one Cu, with 27% on another Cu and 15% on one S nearby. The first Cu's 3 bonds to S, of 2.24 to 2.31 Å, shorten by between 0.02 and 0.06 Å.", "These energies put the crystal 9 meV per atom above its competing phases of other formulas, which is within the functional's error, so it is taken as level with them, which narrows the chemical potentials' range or fixes them.", "The following capture's numbers are only for information, and aren't settled, since the carrier is loosely trapped, and in GaN such a one's emission came out 0.8 eV too low. At a charge of −1 the defect can capture an electron from the conduction-band bottom, which frees 1.61 eV. The atoms then move, by 3.2 amu^½ Å in mass-weighted distance, and give 0.34 eV to phonons, so the emission peaks at 1.26 eV. Of that relaxation, 0.15 eV is the correction for the cell's size, mostly for the ions' polarisation beyond it. The motion and its forces are only those within the cell. By the forces that set off that motion, the phonons' mean energy is 24 meV, and so the Huang–Rhys factor is 15. That makes the band 0.21 eV wide at half its height in the cold, and 0.32 eV at 300 K. The two states' parabolas cross 1.2 eV up, which is the classical barrier to capture without light. Any error in HSE06's gap passes into these energies.", "These numbers aren't settled, and are only for information. Counted from the valence-band top, the runs put the level (0/−1) at 0.06 eV.", "With the Fermi level less than 0.78 eV below the conduction-band bottom its energy is below zero, so it would form until it had pushed the Fermi level back.", "The charge −1 is stable by only 0.26 eV, which is within this method's error, so it may not be stable at all. Only the nearest neighbours are listed, so longer bonds may be left out."]}, "run_times": {"this_property": ["Our DFT code, r²SCAN single point (11 atoms, 36 k-points): 12 s on 4 vCPUs (Intel Xeon).", "Our DFT code, HSE06 single point with band energies (11 atoms, 60 k-points, bands at 5 k-points): 3.1 min on 16 vCPUs (Intel Xeon).", "Our DFT code, r²SCAN single point with band energies (11 atoms, 108 k-points, bands at 4 k-points): 21 s on 4 vCPUs (Intel Xeon).", "Our DFT code, r²SCAN DFPT Γ-point phonons, permittivity and Born charges with their ground state (11 atoms, 108 k-points, further k-points of its own for the field's response): 80 s on 16 vCPUs (AMD EPYC).", "pydefect, finite-size charge corrections, 33 runs: 2 to 5 s each on 4 vCPUs, summing to 83 s.", "Its runs, timed or not, include those on the perfect crystal, and any on an element, but not those behind its hull of competing phases."]}}